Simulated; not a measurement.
{"formula": "Sr2IrCu", "space_group": "R3m", "property": "electric field gradients and quadrupole couplings", "method": {"name": "r²SCAN+rVV10", "program": "dft", "known_error": "These runs use's own PAW data, which differ from the ground state's."}, "notes": ["The gradients are for atoms at rest. Vzz is the tensor's principal value of largest size. A coupling is the size of eQVzz/h, for the isotope's tabulated quadrupole moment Q (Stone, IAEA, INDC(NDS)-0833, 2021). A site's number counts its element's sites in the structure's order.", "Spin–orbit coupling is left out, which can move the gradients at and beside Ir. In our tests it moved some heavy elements' by next to nothing, and Bi's in Bi₂Se₃ by over half."], "caution": "Some of these results are doubtful; see the notes after them.", "structure": {"cell": {"a": 4.248, "c": 23.401}, "sites": [["Sr", "3a", 0, 0, 0], ["Sr", "3a", 0, 0, 0.1667], ["Ir", "3a", 0, 0, 0.4166], ["Cu", "3a", 0, 0, 0.7501]], "relaxed_in": "r²SCAN+rVV10", "starting_structure": "a calculated one from the Alexandria database"}, "values": {"sites": {"Sr1": {"Vzz_1e21_V_per_m2": -1.78, "asymmetry": 0.0, "isotope": "87Sr", "quadrupole_coupling_size_MHz": 13.1, "highest_NQR_line_MHz": 2.19}, "Sr2": {"Vzz_1e21_V_per_m2": -1.86, "asymmetry": 0.0, "isotope": "87Sr", "quadrupole_coupling_size_MHz": 13.7, "highest_NQR_line_MHz": 2.29}, "Ir": {"Vzz_1e21_V_per_m2": 14.7, "asymmetry": 0.0, "Vzz_axis": "along c", "isotope": "191Ir", "quadrupole_coupling_size_MHz": 291, "highest_NQR_line_MHz": 145}, "Cu": {"Vzz_1e21_V_per_m2": 2.4, "asymmetry": 0.0, "isotope": "63Cu", "quadrupole_coupling_size_MHz": 12.8, "highest_NQR_line_MHz": 6.39}}}, "ground_state": {"method": "r²SCAN+rVV10", "program": "dft", "energy_above_hull_meV_per_atom": 18, "magnetic_order": "none"}, "notes_on_the_results": {"notes": ["By Löwdin's projections in the DFT code, Ir's d orbitals hold 8.36 electrons, and dxy + dx²−y² − (dxz + dyz)/2 − dz² is −0.16, with z along the axis of Vzz. These counts move charge from anions to cations, so they compare only between sites with like neighbours, and to about 0.03 electron. A positive imbalance makes Vzz more positive, but uneven p orbitals, which aren't counted, often outweigh it.", "The gradient at Ir is less sure than the known error says.", "At Sr1, Sr2 and Cu, a coarser mesh of k-points may change the gradient by up to a quarter, or by 0.04 × 10²¹ V/m² where it is small."]}, "run_times": {"this_property": ["r²SCAN+rVV10 single point with electric field gradients (4 atoms, 8,788 k-points): 4.8 min on 4 vCPUs (Intel Xeon).", "r²SCAN+rVV10 single point with electric field gradients on a coarser k-mesh as a check (4 atoms, 4,000 k-points): 2.4 min on 4 vCPUs (Intel Xeon).", "r²SCAN+rVV10 single point (4 atoms, 2,048 k-points): 41 s on 4 vCPUs (AMD EPYC).", "Together these used 32 vCPU-minutes."]}}